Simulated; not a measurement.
{"formula": "SrAuVTe3", "space_group": "P2_1/m", "property": "orbital make-up of the electronic states", "method": {"name": "r²SCAN+rVV10, with Löwdin's projections of the states", "program": "our DFT code", "known_error": "In our tests on 61 crystals, our DFT code and VASP agreed within 0.05 eV on a centre and 1 point on a share nine times in ten, but another choice of orbitals often changes a share by 10 to 60% of itself, and typically moves a centre by 0.1 eV, or by 0.3 for an early metal's d and 0.7 for a metal's p."}, "notes": ["Our DFT code projects the states on free atoms' orbitals, made orthogonal by Löwdin's method, and our own script averages over energy, so counts and shares are approximate.", "A shell's centre is the mean energy of the middle 80% of its filled states, over all its element's atoms, and its marks are the means around their 10% and 90% points. Its count includes its share of the bonds, so a formally empty shell has one too.", "Energies are from the Fermi level, and states are counted down to −12 eV, or −17 for V 3d, Te 5s and Te 5p. A shell may have gaps between its marks, so its centre is a mean and needn't be a level. Weight in a distant band can pull a mark far out, and the centre too.", "Densities of states are of both spins, and are converged to about 5%, except beside narrow peaks and in dips. Those at the Fermi level are averaged over about 0.1 eV, so beside a steep edge they take in its tail.", "The rest of the states lies in shells that aren't named, such as most elements' outer s, or in no orbital, as between the atoms. Most metals' empty p shells aren't projected on, so their neighbours' counts and shares take in part of that weight.", "The empty d shell of Sr is projected on for the shares, and not for the counts.", "The d shell of Sr is wide enough to take in part of the neighbours' states, so its weight at the Fermi level can be too high.", "These states are calculated without spin–orbit coupling, which would split Au 5d and Te 5p.", "The remaining notes are on the crystal's structure and ground state.", "r²SCAN+rVV10 can give a metal moments that are too large, or that the real one lacks, and can choose the wrong order."], "structure": {"cell": {"a": 8.118, "b": 4.221, "c": 9.792, "beta": 103.41}, "sites": [["Sr", "2e", 0.202, 0.25, 0.2654], ["Au", "2e", 0.083, 0.25, 0.5882], ["V", "2e", 0.6724, 0.25, 0.1644], ["Te", "2e", 0.1074, 0.25, 0.8714], ["Te", "2e", 0.5633, 0.25, 0.8663], ["Te", "2e", 0.7073, 0.25, 0.4538]], "relaxed_in": "r²SCAN+rVV10", "starting_structure": "a calculated one from the Open Quantum Materials Database"}, "values": {"filled_shells": {"Au 5d": {"electrons_per_atom": 9.8, "centre_eV": -4.46, "lower_mark_eV": -5.7, "upper_mark_eV": -2.2}, "V 3d": {"electrons_per_atom": 3.8, "centre_eV": -1.26, "lower_mark_eV": -3.4, "upper_mark_eV": -0.2}, "Te 5s": {"electrons_per_atom": 1.8, "centre_eV": -11.26, "lower_mark_eV": -12.0, "upper_mark_eV": -8.5}, "Te 5p": {"electrons_per_atom": 4.8, "centre_eV": -2.71, "lower_mark_eV": -5.1, "upper_mark_eV": -0.9}}, "states_at_the_fermi_level_per_eV_per_atom": 0.58, "mean_states_per_eV_per_atom_in_ranges_from_the_fermi_level": {"−1.5 to 0 eV": 0.72, "−0.3 to 0 eV": 0.55, "0 to 0.3 eV": 0.46, "0 to 1.5 eV": 0.16}, "shares_at_the_fermi_level_percent": {"V 3d": 54, "Te 5p": 35, "Au 5d": 5, "Sr 4d": 3, "Te 5s": 1, "the rest": 3}, "states_at_the_fermi_level_per_eV_per_atom_of_its_element": {"Sr 4d": 0.11, "Au 5d": 0.16, "V 3d": 1.87, "Te 5s": 0.006, "Te 5p": 0.4}}, "ground_state": {"method": "r²SCAN+rVV10", "program": "our DFT code", "energy_above_hull_meV_per_atom": 119, "magnetic_order": "ferromagnetic"}, "notes_on_the_results": {"notes": ["Within 1.5 eV of the Fermi level the density of states, per eV and atom and averaged over about 0.1 eV, is highest (0.96) at −1.30 eV. Within 1.5 eV of the Fermi level it is lowest (0.004) at +0.75 eV."]}, "run_times": {"this_property": ["Our DFT code, r²SCAN+rVV10 single point with density of states, 2 runs (12 atoms, 180 k-points, 1,008-point k-mesh for the density of states, spin-polarised): 2.0 to 2.2 min each on 16 vCPUs (AMD EPYC).", "Of these, the runs added for the analysis of the shells (methods run: r²SCAN+rVV10) used 32 vCPU-minutes.", "Of these, the runs added for the analysis of the Fermi level (methods run: r²SCAN+rVV10) used 36 vCPU-minutes.", "A calculation may also rest on runs that weren't added for it."]}}